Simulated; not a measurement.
{"formula": "CsAl3P6O20", "space_group": "Aea2", "property": "effective masses", "method": {"name": "r²SCAN without spin–orbit coupling or phonons, as the bare bands' conductivity masses, averaged over each edge's carriers at 300 K", "program": "The DFT code and BoltzTraP2 26.3.1", "known_error": "We have no test on bands as narrow as its holes', whose masses depend strongly on the functional, and whose real carriers often hop as small polarons, while in our tests the electrons' masses of 12 semiconductors were 8% off HSE06's."}, "notes": ["A carrier's mass is the harmonic mean over directions.", "The distance to the next band is the least at one k-point, among the states within 0.1 eV of the edge.", "The remaining notes are on the crystal's structure and ground state.", "The gap in r²SCAN is typically 20 to 30% too narrow, by our tests."], "structure": {"cell": {"a": 12.223, "b": 13.335, "c": 10.058}, "sites": [["Cs", "4a", 0, 0, -0.0002], ["Al", "4a", 0, 0, 0.3801], ["Al", "8b", 0.2212, 0.2281, 0.5491], ["P", "8b", 0.0424, 0.3124, 0.0661], ["P", "8b", 0.1953, 0.3669, 0.2701], ["P", "8b", 0.2195, 0.0773, 0.3028], ["O", "8b", 0.0518, 0.4051, 0.9779], ["O", "8b", 0.0709, 0.2278, 0.5745], ["O", "8b", 0.0734, 0.352, 0.215], ["O", "8b", 0.1052, 0.035, 0.2703], ["O", "8b", 0.1257, 0.2344, 0.0292], ["O", "8b", 0.1961, 0.4841, 0.2975], ["O", "8b", 0.2018, 0.3152, 0.4005], ["O", "8b", 0.2216, 0.1126, 0.4446], ["O", "8b", 0.225, 0.3438, 0.6617], ["O", "8b", 0.2407, 0.1489, 0.7012]], "relaxed_in": "r²SCAN", "starting_structure": "a measured one from the Crystallography Open Database"}, "values": {"electron_mass_mₑ": 0.53, "electron_masses_by_direction_mₑ": {"along b": 0.52, "along c": 0.53, "along a": 0.53}, "electron_density_of_states_mass_mₑ": 0.52, "effective_density_of_conduction_states_at_300_K_per_cm3": 9.5e+18, "conduction_bottom_at": "Γ", "distance_to_the_next_conduction_band_eV": 0.97, "hole_mass_mₑ": 5.2, "hole_masses_by_direction_mₑ": {"along c": 3.3, "along a": 5.9, "along b": 9.2}, "hole_density_of_states_mass_mₑ": 4.8, "effective_density_of_valence_states_at_300_K_per_cm3": 2.6e+20, "valence_top_at": "Γ", "distance_to_the_next_valence_band_eV": 0.0}, "ground_state": {"method": "r²SCAN", "program": "dft", "energy_above_hull_meV_per_atom": 4, "magnetic_order": "none"}, "run_times": {"this_property": ["r²SCAN single point with band energies, 5 runs (60 atoms, 16 k-points): from 37 s (bands at 18 k-points) to 5.8 min (bands at 320 k-points) on 16 vCPUs (AMD EPYC), summing to 13 min.", "BoltzTraP2, band interpolation and Boltzmann transport (60 atoms, 14 bands, 217 irreducible k-points): 4 s on 4 vCPUs (AMD EPYC).", "Together these used 3.4 vCPU-hours."]}}